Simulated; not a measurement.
{"material": "amorphous Ta₆₁Y₂₁Si₁₈ oxide", "family": "amorphous high-κ oxides", "design": {"base": "Ta", "second": "Si", "second_percent": 18, "third": "Y", "third_percent": 21, "fourth": null, "fourth_percent": 0, "nitrogen": 0}, "nominal_atomic_percent": {"O": 68.75, "Si": 5.62, "Ta": 19.06, "Y": 6.56}, "method": "The learned potential PET-MAD-S 1.6 cooled 6 melts of about 101 atoms (starting temperature 4200 to 4500 K) at 92 to 99 K/ps, with its pressure corrected to DFT's, to 45% of their starting temperature, and then to 300 K in a few ps. r²SCAN+rVV10 then relaxed each glass's atoms and volume at 0 K. Springs kept the hot anions from pairing. So fast a quench leaves more disorder than a real glass has, and the composition may really crystallise or unmix. VASP then calculated the cells in r²SCAN+rVV10 at one k-point, without spin. A cell counts as relaxed if no force is over 0.15 eV/Å. A learned potential proposes how the ions follow a strain or a field, and directions in which it slides are pinned. That can leave one cell's modulus a fifth too high. The moduli are Voigt's averages, an upper bound. Neighbours are counted within 1.32 times the cation's usual distance to its three nearest anions, and their means are over the cations. The mean bond length averages each kind of bond's median. The formation energy is from the elements' crystals and molecules, whose runs had their own cutoff and k-meshes, with no correction. The electrons' responses are plain r²SCAN's. The spectrum is of independent electrons on a finer mesh, with the empty bands raised by HSE06's shift. Tauc's line is fitted where α is 30,000 to 200,000 per cm, and no gap is given where it ends well below the cells' lowest transitions. The index is at 633 nm, from ε∞ in a finite field, with that spectrum's dispersion.", "check_against_measurements": {"summary": "Against measurements on dense films and bulk glasses of oxides and oxynitrides, this method's mean error, and its root-mean-square error in a change, were: density 1% low and 5% (45 cases); Young's modulus 18% low and 21% (29 cases); index 1% high and 3% (34 cases); dielectric constant κ 3% low and 37% (76 cases); Tauc gap 13% low and 23% (31 cases, and 1 with no value). Over amorphous materials of all sorts, they were 1% high and 2% for 50 bond lengths, and 1% high and 13% for 53 coordination numbers. No formation energy or thermal conductivity was compared.", "properties": {"density": {"bar": "met", "least_change_taken_as_resolved": "12%"}, "Young's modulus": {"bar": "missed, with an error in a change of 21% (23% among films), against a bar of 11% and 64% for predicting no change", "least_change_taken_as_resolved": "26%"}, "refractive index": {"bar": "missed, with an error in a change of 4.1% among films, against a bar of 3.5% and 19% for predicting no change", "least_change_taken_as_resolved": "7%"}, "dielectric constant κ": {"bar": "missed, with an error in a change of 37% (45% among films), against a bar of 15% and 90% for predicting no change", "least_change_taken_as_resolved": "57%"}, "Tauc gap": {"bar": "missed, with an error in a change of 23%, against a bar of 9% and 39% for predicting no change", "least_change_taken_as_resolved": "26%"}, "mean bond length": {"bar": "missed, with an error in a change of 2.7% among films, against a bar of 2% and 22% for predicting no change", "least_change_taken_as_resolved": "4%"}, "mean coordination number": {"bar": "missed, with an error in a change of 13% (15% among films), against a bar of 10% and 69% for predicting no change", "least_change_taken_as_resolved": "17%"}}}, "density_g_per_cm3": {"mean": 6.222, "standard_error": 0.101, "cells": 6}, "youngs_modulus_gpa": {"mean": 82.924, "standard_error": 7.452, "cells": 5}, "refractive_index": {"mean": 1.92, "standard_error": 0.006, "cells": 4}, "static_dielectric_constant": {"mean": 13.018, "standard_error": 0.337, "cells": 4}, "tauc_gap_ev": {"mean": 4.974, "standard_error": 0.056, "cells": 4}, "mean_coordination": {"mean": 5.453, "standard_error": 0.079, "cells": 6}, "mean_bond_length_angstrom": {"mean": 2.002, "standard_error": 0.008, "cells": 6}, "formation_energy_ev_per_atom": {"mean": -3.167, "standard_error": 0.012, "cells": 6}, "reuss_lower_bound_on_youngs_modulus_gpa": 71.538, "neighbours": {"O": {"Si": {"number": 0.325, "median_distance_angstrom": 1.626}, "Ta": {"number": 1.538, "median_distance_angstrom": 1.957}, "Y": {"number": 0.615, "median_distance_angstrom": 2.313}}, "Si": {"O": {"number": 4.0, "median_distance_angstrom": 1.626}}, "Ta": {"O": {"number": 5.543, "median_distance_angstrom": 1.957}}, "Y": {"O": {"number": 6.425, "median_distance_angstrom": 2.313}}}, "spectrum": {"note": "Near and below the gap it includes the defect states that so fast a quench leaves.", "photon_energy_ev": [4.0, 4.5, 5.0, 5.5, 6.0, 6.5, 7.0, 7.5, 8.0], "epsilon_2": [0.0, 0.002, 0.055, 0.524, 1.824, 3.113, 3.956, 4.048, 3.986]}, "notes_on_the_results": {"remarks": ["Cell 3 gave no elastic constants. They came out unstable, which this method's noise can cause.", "HSE06's highest filled and lowest empty levels at Γ, which may be a defect's, lie 4.53, 5.06, 4.61, 4.81 eV apart in the cells. It puts the six levels on each side of the gap 1.08 eV further apart, on average, than r²SCAN does.", "Tauc's line is fitted to the cells' mean r²SCAN spectrum of independent electrons, raised by that much, where α is 30,000 to 200,000 cm⁻¹. α first reaches 10,000 cm⁻¹ at 5.10 eV and 100,000 cm⁻¹ at 5.65 eV.", "The cells' own indices are 1.906, 1.915, 1.931, 1.928, and those cells' mean density is 6.067 g/cm³."]}, "run_times": ["melt and quench on the learned potential PET-MAD-S 1.6 (with VASP's single points, to correct its pressure), 6 runs (99 to 103 atoms): 4,385 to 7,618 s each on 4 vCPUs (AMD EPYC, Intel Xeon).", "r²SCAN+rVV10 relaxation in VASP, 6 runs (99 to 103 atoms): 303 to 666 s each on 16 vCPUs (AMD EPYC, Intel Xeon).", "r²SCAN response to a field in VASP, 4 runs (99 to 103 atoms): 1,424 to 4,825 s each on 16 vCPUs (AMD EPYC, Intel Xeon).", "r²SCAN+rVV10 force constants in VASP, 4 runs (99 to 103 atoms): 772 to 1,101 s each on 16 vCPUs (AMD EPYC).", "r²SCAN+rVV10 elastic constants in VASP, 5 runs (99 to 103 atoms): 817 to 1,251 s each on 16 vCPUs (AMD EPYC).", "HSE06 levels in VASP, 4 runs (99 to 103 atoms): 309 to 2,126 s each on 16 vCPUs (AMD EPYC).", "r²SCAN optical spectrum in VASP, 4 runs (99 to 103 atoms): 732 to 1,178 s each on 16 vCPUs (AMD EPYC, Intel Xeon).", "r²SCAN+rVV10 elastic constants in VASP, with no result: 1,690 s on 16 vCPUs (AMD EPYC)."]}